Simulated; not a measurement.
{"formula": "CdAlAsSe", "space_group": "R3m", "property": "surface energy and band edges", "of": {"face": "(0 1 -1 8)", "terminations": ["Se, with Al at 0.13 Å beneath it as cut", "CdAs, with Al at 0.11 Å beneath it as cut"]}, "method": {"name": "r²SCAN+rVV10 on a slab", "program": "dft"}, "notes": ["The cut breaks 2.1 Al–As (2.48 Å), 2.1 Al–Se (2.42 Å), 2.1 Cd–As (2.59 Å) and 2.1 Cd–Se (2.64 Å) bonds per nm², for the two new faces together.", "The slab's two sides differ, so its energy and stress are their means, and any pair of numbers is in the order of the terminations.", "The slab is bare and stoichiometric. A learned potential (PET-OMat) chose its cut.", "The remaining notes are on the crystal's structure and ground state.", "The gap in r²SCAN+rVV10 is typically 20 to 30% too narrow, by our tests."], "caution": "Some of these results are doubtful; see the notes after them.", "structure": {"cell": {"a": 4.104, "c": 20.663}, "sites": [["Cd", "3a", 0, 0, 0], ["Al", "3a", 0, 0, 0.4935], ["As", "3a", 0, 0, 0.1254], ["Se", "3a", 0, 0, 0.6105]], "relaxed_in": "r²SCAN+rVV10", "starting_structure": "a calculated one, made by putting other elements into a structure from the Materials Project or the Crystallography Open Database and relaxing it with the learned potential PET-OMat", "slab": {"atoms": 40, "thickness_A": 20.9, "surface_cell": {"a": 4.1, "b": 11.72, "gamma": 90.0}}}, "values": {"mean_surface_energy_J_per_m2": null, "ionisation_energy_eV": null, "electron_affinity_eV": null}, "ground_state": {"method": "r²SCAN+rVV10", "program": "dft", "energy_above_hull_meV_per_atom": 11, "magnetic_order": "none"}, "notes_on_the_results": {"notes": ["As cut, the slab has an electric field inside, from a polar cut or from charge that passes between its sides, and it wasn't relaxed. Another termination of this face needn't have one. Such a field tilts a slab's levels, and makes its energy depend on its thickness. So its figures are unreliable, and none is given as a value."], "on_the_method": {"known_error": "None applies, since it gives no value."}}, "run_times": {"this_property": ["The learned potential PET-OMat, first guess at the structure, which DFT may not use (4 atoms): 9 s on 4 vCPUs (Intel Xeon).", "The learned potential PET-OMat, screening and relaxations of candidate slabs, 4 runs (at most 128 atoms): from 46 s (1 face) to 1.9 min (12 faces) on 16 vCPUs, summing to 4.5 min.", "r²SCAN+rVV10 relaxation in a fixed cell, 2 runs (9 k-points, cell with vacuum): 2.2 min (28 atoms, 6 steps) and 3.5 min (40 atoms, 5 steps) on 4 vCPUs (Intel Xeon).", "r²SCAN+rVV10 relaxation in a fixed cell, 3 runs (cell with vacuum): from 19 s (16 atoms, 16 k-points, 6 steps) to 59 s (24 atoms, 45 k-points, 2 steps) on 16 vCPUs (AMD EPYC), summing to 2.3 min.", "r²SCAN+rVV10 single point, 12 runs: from 7 s (4 atoms, 105 k-points) to 2.3 min (40 atoms, 9 k-points, cell with vacuum) on 4 vCPUs, summing to 10 min.", "r²SCAN+rVV10 single point, 8 runs (cell with vacuum): from 20 s (24 atoms, 15 k-points) to 3.3 min (24 atoms, 112 k-points) on 16 vCPUs, summing to 12 min.", "r²SCAN+rVV10 single point with band energies, 2 runs (cell with vacuum): 91 s (40 atoms, 9 k-points, bands at 20 k-points) and 2.3 min (24 atoms, 112 k-points, bands at 32 k-points) on 16 vCPUs.", "r²SCAN+rVV10 single point with band energies, 2 runs (4 atoms, bands at 1 k-point): 7 s (108 k-points) and 7 s (64 k-points) on 4 vCPUs (Intel Xeon).", "HSE06 single point (4 atoms, 108 k-points): 8 s on 16 vCPUs (AMD EPYC).", "HSE06 single point, 2 runs (cell with vacuum): 3.7 min (28 atoms, 4 k-points) and 5.5 min (16 atoms, 15 k-points) on 16 vCPUs (AMD EPYC).", "Together these used 9.5 vCPU-hours.", "These runs were for 5 cuts of its faces together."]}}